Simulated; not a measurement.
{"formula": "Pb3V2O8", "space_group": "P2_1/c", "property": "infrared spectrum", "method": {"name": "r²SCAN, from the harmonic vibrations at Γ and the Born charges", "program": "dft", "known_error": "In our tests of r²SCAN on 200 measured infrared and Raman lines of 41 crystals, half of the frequencies were within 1.6% and nine in ten within 7%, soft ones worst, but no intensity was compared with a measurement."}, "notes": ["By symmetry, the optical modes are 18Ag + 18Bg, seen in Raman spectra alone; and 20Au + 19Bu, seen in infrared spectra alone.", "Only a few kinds of bond are examined in naming a mode's motion, so it may also stretch others.", "The lines are at their harmonic, transverse frequencies. Stability away from Γ wasn't calculated. Intensities are areas, averaged over directions and for a mole of the formula as it's written. A relative one has the largest as 100, and is null where symmetry forbids the line. Brackets give the direction of the field that is absorbed. Only the main shares of the kinetic energy are given.", "The values leave out spin–orbit coupling.", "The remaining notes are on the crystal's structure and ground state.", "In our tests on thirteen oxides of pentavalent V, the gap in r²SCAN was from 13% narrower than the measured one to 30% wider, and more often wider.", "With spin–orbit coupling a gap in r²SCAN is usually too narrow, so it needn't be nearer the real one than the gap without."], "caution": "Some of these results are doubtful; see the notes after them.", "structure": {"cell": {"a": 7.459, "b": 6.332, "c": 9.411, "beta": 114.83}, "sites": [["Pb", "2a", 0, 0, 0], ["Pb", "4e", 0.3849, 0.0989, 0.7889], ["V", "4e", 0.2038, 0.5195, 0.9027], ["O", "4e", 0.036, 0.044, 0.7245], ["O", "4e", 0.2464, 0.1993, 0.524], ["O", "4e", 0.2772, 0.7381, 0.0176], ["O", "4e", 0.3309, 0.0259, 0.2878]], "relaxed_in": "r²SCAN", "starting_structure": "a calculated one from the Materials Project"}, "values": {"infrared_active_lines": 39, "strongest_line_cm-1": 718, "its_intensity_km_per_mol": 3093, "total_intensity_km_per_mol": 13093, "highest_polar_longitudinal_frequency_cm-1": 916, "lines": [{"frequency_cm-1": 25, "symmetry": "Bu (⊥ b)", "relative_intensity": 4, "raman_active": false, "kinetic_energy": "Pb 79%, O 15%"}, {"frequency_cm-1": 26, "symmetry": "Au (∥ b)", "relative_intensity": 0, "raman_active": false, "kinetic_energy": "Pb 89%"}, {"frequency_cm-1": 39, "symmetry": "Au (∥ b)", "relative_intensity": 0, "raman_active": false, "kinetic_energy": "Pb 86%"}, {"frequency_cm-1": 46, "symmetry": "Bu (⊥ b)", "relative_intensity": 2, "raman_active": false, "kinetic_energy": "Pb 85%"}, {"frequency_cm-1": 47, "symmetry": "Bg", "relative_intensity": null, "raman_active": true, "kinetic_energy": "Pb 88%"}, {"frequency_cm-1": 48, "symmetry": "Ag", "relative_intensity": null, "raman_active": true, "kinetic_energy": "Pb 79%, O 17%"}, {"frequency_cm-1": 51, "symmetry": "Au (∥ b)", "relative_intensity": 0, "raman_active": false, "kinetic_energy": "Pb 98%"}, {"frequency_cm-1": 55, "symmetry": "Ag", "relative_intensity": null, "raman_active": true, "kinetic_energy": "Pb 82%"}, {"frequency_cm-1": 56, "symmetry": "Au (∥ b)", "relative_intensity": 0, "raman_active": false, "kinetic_energy": "Pb 76%, O 17%"}, {"frequency_cm-1": 57, "symmetry": "Bu (⊥ b)", "relative_intensity": 6, "raman_active": false, "kinetic_energy": "Pb 77%"}, {"frequency_cm-1": 72, "symmetry": "Au (∥ b)", "relative_intensity": 0, "raman_active": false, "kinetic_energy": "Pb 70%, O 25%"}, {"frequency_cm-1": 73, "symmetry": "Bg", "relative_intensity": null, "raman_active": true, "kinetic_energy": "Pb 78%, O 20%"}, {"frequency_cm-1": 74, "symmetry": "Ag", "relative_intensity": null, "raman_active": true, "kinetic_energy": "Pb 93%"}, {"frequency_cm-1": 76, "symmetry": "Bu (⊥ b)", "relative_intensity": 5, "raman_active": false, "kinetic_energy": "Pb 78%, O 18%"}, {"frequency_cm-1": 83, "symmetry": "Au (∥ b)", "relative_intensity": 2, "raman_active": false, "kinetic_energy": "O 54%, Pb 36%"}, {"frequency_cm-1": 85, "symmetry": "Ag", "relative_intensity": null, "raman_active": true, "kinetic_energy": "O 47%, Pb 33%, V 20%"}, {"frequency_cm-1": 87, "symmetry": "Bg", "relative_intensity": null, "raman_active": true, "kinetic_energy": "Pb 85%"}, {"frequency_cm-1": 95, "symmetry": "Bg", "relative_intensity": null, "raman_active": true, "kinetic_energy": "O 67%, V 18%, Pb 15%"}, {"frequency_cm-1": 98, "symmetry": "Bu (⊥ b)", "relative_intensity": 14, "raman_active": false, "kinetic_energy": "Pb 46%, O 32%, V 22%"}, {"frequency_cm-1": 100, "symmetry": "Bu (⊥ b)", "relative_intensity": 9, "raman_active": false, "kinetic_energy": "Pb 45%, O 44%"}, {"frequency_cm-1": 113, "symmetry": "Bu (⊥ b)", "relative_intensity": 7, "raman_active": false, "kinetic_energy": "O 68%, V 17%, Pb 15%"}, {"frequency_cm-1": 115, "symmetry": "Au (∥ b)", "relative_intensity": 6, "raman_active": false, "kinetic_energy": "O 43%, Pb 34%, V 23%"}, {"frequency_cm-1": 115, "symmetry": "Ag", "relative_intensity": null, "raman_active": true, "kinetic_energy": "O 83%", "motion": "turns VO₄ groups"}, {"frequency_cm-1": 121, "symmetry": "Au (∥ b)", "relative_intensity": 9, "raman_active": false, "kinetic_energy": "O 63%, V 26%", "motion": "shifts VO₄ groups"}, {"frequency_cm-1": 128, "symmetry": "Bg", "relative_intensity": null, "raman_active": true, "kinetic_energy": "O 59%, V 37%", "motion": "shifts VO₄ groups"}, {"frequency_cm-1": 137, "symmetry": "Ag", "relative_intensity": null, "raman_active": true, "kinetic_energy": "O 61%, V 39%", "motion": "shifts VO₄ groups"}, {"frequency_cm-1": 140, "symmetry": "Bg", "relative_intensity": null, "raman_active": true, "kinetic_energy": "O 62%, V 32%", "motion": "shifts VO₄ groups"}, {"frequency_cm-1": 154, "symmetry": "Au (∥ b)", "relative_intensity": 4, "raman_active": false, "kinetic_energy": "O 85%", "motion": "turns VO₄ groups"}, {"frequency_cm-1": 154, "symmetry": "Bu (⊥ b)", "relative_intensity": 9, "raman_active": false, "kinetic_energy": "O 75%", "motion": "turns VO₄ groups"}, {"frequency_cm-1": 156, "symmetry": "Bg", "relative_intensity": null, "raman_active": true, "kinetic_energy": "O 78%", "motion": "turns VO₄ groups"}, {"frequency_cm-1": 156, "symmetry": "Au (∥ b)", "relative_intensity": 3, "raman_active": false, "kinetic_energy": "O 68%, V 19%"}, {"frequency_cm-1": 158, "symmetry": "Ag", "relative_intensity": null, "raman_active": true, "kinetic_energy": "O 82%, V 15%", "motion": "turns VO₄ groups"}, {"frequency_cm-1": 171, "symmetry": "Bu (⊥ b)", "relative_intensity": 0, "raman_active": false, "kinetic_energy": "O 83%", "motion": "turns VO₄ groups"}, {"frequency_cm-1": 200, "symmetry": "Ag", "relative_intensity": null, "raman_active": true, "kinetic_energy": "O 72%, V 26%"}, {"frequency_cm-1": 201, "symmetry": "Bg", "relative_intensity": null, "raman_active": true, "kinetic_energy": "O 77%, V 18%", "motion": "stretches Pb–O"}, {"frequency_cm-1": 212, "symmetry": "Bg", "relative_intensity": null, "raman_active": true, "kinetic_energy": "O 72%, V 23%"}, {"frequency_cm-1": 215, "symmetry": "Bu (⊥ b)", "relative_intensity": 4, "raman_active": false, "kinetic_energy": "O 87%", "motion": "turns VO₄ groups"}, {"frequency_cm-1": 220, "symmetry": "Au (∥ b)", "relative_intensity": 0, "raman_active": false, "kinetic_energy": "O 84%", "motion": "turns VO₄ groups"}, {"frequency_cm-1": 226, "symmetry": "Ag", "relative_intensity": null, "raman_active": true, "kinetic_energy": "O 76%, V 20%", "motion": "turns VO₄ groups"}, {"frequency_cm-1": 298, "symmetry": "Au (∥ b)", "relative_intensity": 0, "raman_active": false, "kinetic_energy": "O 87%", "motion": "bends VO₄ groups"}, {"frequency_cm-1": 305, "symmetry": "Bu (⊥ b)", "relative_intensity": 0, "raman_active": false, "kinetic_energy": "O 84%, V 16%", "motion": "bends VO₄ groups"}, {"frequency_cm-1": 306, "symmetry": "Ag", "relative_intensity": null, "raman_active": true, "kinetic_energy": "O 93%", "motion": "bends VO₄ groups"}, {"frequency_cm-1": 310, "symmetry": "Au (∥ b)", "relative_intensity": 0, "raman_active": false, "kinetic_energy": "O 85%", "motion": "bends VO₄ groups"}, {"frequency_cm-1": 318, "symmetry": "Ag", "relative_intensity": null, "raman_active": true, "kinetic_energy": "O 95%", "motion": "bends VO₄ groups"}, {"frequency_cm-1": 326, "symmetry": "Bg", "relative_intensity": null, "raman_active": true, "kinetic_energy": "O 99%", "motion": "bends VO₄ groups"}, {"frequency_cm-1": 328, "symmetry": "Bu (⊥ b)", "relative_intensity": 0, "raman_active": false, "kinetic_energy": "O 96%", "motion": "bends VO₄ groups"}, {"frequency_cm-1": 337, "symmetry": "Bg", "relative_intensity": null, "raman_active": true, "kinetic_energy": "O 89%", "motion": "bends VO₄ groups"}, {"frequency_cm-1": 341, "symmetry": "Au (∥ b)", "relative_intensity": 0, "raman_active": false, "kinetic_energy": "O 88%", "motion": "bends VO₄ groups"}, {"frequency_cm-1": 343, "symmetry": "Ag", "relative_intensity": null, "raman_active": true, "kinetic_energy": "O 94%", "motion": "bends VO₄ groups"}, {"frequency_cm-1": 348, "symmetry": "Bu (⊥ b)", "relative_intensity": 2, "raman_active": false, "kinetic_energy": "O 90%", "motion": "bends VO₄ groups"}, {"frequency_cm-1": 350, "symmetry": "Bu (⊥ b)", "relative_intensity": 0, "raman_active": false, "kinetic_energy": "O 79%, V 20%", "motion": "bends VO₄ groups"}, {"frequency_cm-1": 364, "symmetry": "Au (∥ b)", "relative_intensity": 0, "raman_active": false, "kinetic_energy": "O 76%, V 23%", "motion": "bends VO₄ groups"}, {"frequency_cm-1": 366, "symmetry": "Ag", "relative_intensity": null, "raman_active": true, "kinetic_energy": "O 86%", "motion": "bends VO₄ groups"}, {"frequency_cm-1": 368, "symmetry": "Bg", "relative_intensity": null, "raman_active": true, "kinetic_energy": "O 85%", "motion": "bends VO₄ groups"}, {"frequency_cm-1": 376, "symmetry": "Au (∥ b)", "relative_intensity": 2, "raman_active": false, "kinetic_energy": "O 94%", "motion": "bends VO₄ groups"}, {"frequency_cm-1": 380, "symmetry": "Bu (⊥ b)", "relative_intensity": 3, "raman_active": false, "kinetic_energy": "O 87%", "motion": "bends VO₄ groups"}, {"frequency_cm-1": 382, "symmetry": "Bg", "relative_intensity": null, "raman_active": true, "kinetic_energy": "O 92%", "motion": "bends VO₄ groups"}, {"frequency_cm-1": 408, "symmetry": "Ag", "relative_intensity": null, "raman_active": true, "kinetic_energy": "O 88%", "motion": "bends VO₄ groups"}, {"frequency_cm-1": 421, "symmetry": "Bg", "relative_intensity": null, "raman_active": true, "kinetic_energy": "O 85%", "motion": "bends VO₄ groups"}, {"frequency_cm-1": 718, "symmetry": "Bu (⊥ b)", "relative_intensity": 100, "raman_active": false, "kinetic_energy": "O 61%, V 38%", "motion": "stretches V–O antisymmetrically"}, {"frequency_cm-1": 727, "symmetry": "Ag", "relative_intensity": null, "raman_active": true, "kinetic_energy": "O 62%, V 38%", "motion": "stretches V–O antisymmetrically"}, {"frequency_cm-1": 741, "symmetry": "Au (∥ b)", "relative_intensity": 88, "raman_active": false, "kinetic_energy": "O 63%, V 37%", "motion": "stretches V–O antisymmetrically"}, {"frequency_cm-1": 747, "symmetry": "Bg", "relative_intensity": null, "raman_active": true, "kinetic_energy": "O 65%, V 34%", "motion": "stretches V–O antisymmetrically"}, {"frequency_cm-1": 759, "symmetry": "Au (∥ b)", "relative_intensity": 1, "raman_active": false, "kinetic_energy": "O 66%, V 34%", "motion": "stretches V–O antisymmetrically"}, {"frequency_cm-1": 763, "symmetry": "Bu (⊥ b)", "relative_intensity": 17, "raman_active": false, "kinetic_energy": "O 68%, V 32%", "motion": "stretches V–O antisymmetrically"}, {"frequency_cm-1": 765, "symmetry": "Bg", "relative_intensity": null, "raman_active": true, "kinetic_energy": "O 66%, V 34%", "motion": "stretches V–O antisymmetrically"}, {"frequency_cm-1": 771, "symmetry": "Ag", "relative_intensity": null, "raman_active": true, "kinetic_energy": "O 66%, V 34%", "motion": "stretches V–O antisymmetrically"}, {"frequency_cm-1": 785, "symmetry": "Bu (⊥ b)", "relative_intensity": 89, "raman_active": false, "kinetic_energy": "O 64%, V 35%", "motion": "stretches V–O antisymmetrically"}, {"frequency_cm-1": 806, "symmetry": "Ag", "relative_intensity": null, "raman_active": true, "kinetic_energy": "O 63%, V 37%", "motion": "stretches V–O antisymmetrically"}, {"frequency_cm-1": 835, "symmetry": "Bg", "relative_intensity": null, "raman_active": true, "kinetic_energy": "O 77%, V 23%", "motion": "stretches V–O"}, {"frequency_cm-1": 840, "symmetry": "Au (∥ b)", "relative_intensity": 11, "raman_active": false, "kinetic_energy": "O 93%", "motion": "stretches V–O"}, {"frequency_cm-1": 855, "symmetry": "Ag", "relative_intensity": null, "raman_active": true, "kinetic_energy": "O 96%", "motion": "stretches V–O"}, {"frequency_cm-1": 858, "symmetry": "Au (∥ b)", "relative_intensity": 3, "raman_active": false, "kinetic_energy": "O 69%, V 30%", "motion": "stretches V–O antisymmetrically"}, {"frequency_cm-1": 863, "symmetry": "Bu (⊥ b)", "relative_intensity": 19, "raman_active": false, "kinetic_energy": "O 92%", "motion": "stretches V–O"}, {"frequency_cm-1": 865, "symmetry": "Bg", "relative_intensity": null, "raman_active": true, "kinetic_energy": "O 85%, V 15%", "motion": "stretches V–O"}]}, "ground_state": {"method": "r²SCAN", "program": "dft", "energy_above_hull_meV_per_atom": 0, "magnetic_order": "none"}, "notes_on_the_results": {"notes": ["The second strongest line, at 785 cm⁻¹, is 89% as strong as the strongest, so a small error could make them change places.", "The Born charges, as means over directions and each element's atoms, are 3.59 for Pb, 3.84 for V and −2.31 for O. A line's dipole needn't follow from the mean Born charges, since their principal values run from 2.56 to 4.50 for Pb and from −4.34 to −0.63 for O."]}, "run_times": {"this_property": ["r²SCAN DFPT Γ-point phonons, permittivity and Born charges with their ground state (26 atoms, 24 k-points, further k-points of its own for the field's response): 3.3 min on 4 vCPUs (AMD EPYC 9R45).", "r²SCAN DFPT Γ-point phonons with their ground state (26 atoms, 100 k-points): 5.8 min on 16 vCPUs (Intel Xeon).", "Together these used 1.8 vCPU-hours."]}}